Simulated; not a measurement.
{"formula": "IrPd2Al2", "space_group": "Cmmm", "property": "Mössbauer parameters", "of": {"nucleus": "193Ir"}, "method": {"name": "r²SCAN", "program": "dft", "known_error": "These runs use's own PAW data, which differ from the ground state's."}, "notes": ["Spin–orbit coupling is left out, which can move the gradients at and beside Ir. In our tests it moved some heavy elements' by next to nothing, and Bi's in Bi₂Se₃ by over half."], "values": {"sites": {"Ir": {"isomer_shift_mm_per_s": -0.37, "quadrupole_splitting_mm_per_s": 1.33, "Vzz_1e21_V_per_m2": 8.56, "asymmetry": 0.17, "Vzz_axis": "along b"}}}, "structure": {"cell": {"a": 2.935, "b": 16.785, "c": 2.932}, "sites": [["Ir", "2a", 0, 0, 0], ["Pd", "4i", 0, 0.18, 0], ["Al", "4j", 0, 0.4075, 0.5]], "relaxed_in": "r²SCAN", "starting_structure": "a calculated one from the Alexandria database"}, "ground_state": {"method": "r²SCAN", "program": "dft", "energy_above_hull_meV_per_atom": 60, "magnetic_order": "none"}, "notes_on_the_results": {"notes": ["The parameters are for atoms at rest. Velocities are for the γ ray of 73 keV. The splitting has the sign of eQVzz, for the ground level's tabulated quadrupole moment Q of +751 mb (Stone, IAEA, INDC(NDS)-0833, 2021).", "By Löwdin's projections in the DFT code, Ir's d orbitals hold 8.20 electrons, and dxy + dx²−y² − (dxz + dyz)/2 − dz² is −0.09, with z along the axis of Vzz. These counts move charge from anions to cations, so they compare only between sites with like neighbours, and to about 0.03 electron. A positive imbalance makes Vzz more positive, but uneven p orbitals, which aren't counted, often outweigh it.", "The isomer shift is against Ir metal, from the density at the nucleus by a straight line that is fitted to the measured shifts of 7 sites. So few sites make the known error itself unsure, and five of them are complex ions, which we calculated in salts of our own choice."]}, "run_times": {"this_property": ["r²SCAN single point with electric field gradients (5 atoms, 5,400 k-points): 46 s on 4 vCPUs (Intel Xeon).", "r²SCAN single point with electric field gradients on a coarser k-mesh as a check (5 atoms, 2,700 k-points): 18 s on 4 vCPUs (Intel Xeon).", "r²SCAN single point (5 atoms, 1,152 k-points): 18 s on 4 vCPUs (Intel Xeon).", "Together these used 5.5 vCPU-minutes."]}}